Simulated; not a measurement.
{"title": "On HfF₄(100) with one added HfF₄ unit, one Hf atom takes 3 I in exchange for the surface's halide", "sort": "ligand exchange", "process": "A model of a step in thermal atomic layer etching. Materials and reagents are varied systematically, so this pair needn't be a known or workable etch.", "surface": "HfF₄(100) with one added HfF₄ unit. The reacting atom is the added Hf. As prepared it has 6 F as neighbours, of which 2 F are terminal. But the starting surface here is a rebuilt form that a search found, 0.09 eV below the prepared one in r²SCAN+rVV10, in which the Hf atom has 6 F as neighbours.", "notation": "Each energy is that of its equation's right side less the left, so it's negative where energy is released. What isn't in square brackets is a gas.", "series": [{"series": "On fluorides and fluorinated surfaces, a metal atom takes 3 I in exchange for the surface's halide", "what_changes": "the surface", "here": "HfF₄(100) with one added HfF₄ unit"}, {"series": "On surfaces of HfF₄, a metal atom takes 3 I in exchange for the surface's halide", "what_changes": "the face or the site", "here": "HfF₄(100) with one added HfF₄ unit"}, {"series": "On HfF₄(100) with one added HfF₄ unit, one Hf atom takes 3 of an anionic ligand in exchange for the surface's halide", "what_changes": "the ligand", "here": "I"}, {"series": "On HfF₄(100) with one added HfF₄ unit, one Hf atom takes one I after another", "what_changes": "their number", "here": 3}], "method": {"slab": "The slab was cut from the crystal, at r²SCAN+rVV10's lattice, as a stoichiometric and nonpolar one whose ending the learned potential PET-MAD chose. Both its sides were relaxed in r²SCAN+rVV10 before its lowest atoms were held. One formula unit was then put on top, in the lowest place that the potential found, as a model of a rough surface. A search with that potential then led to a lower form of its top, which DFT confirmed and relaxed. For this record DFT relaxed all but the 54 held atoms of the slab's 165 (Hf₃₃F₁₃₂), in a periodic cell of 12.51 by 12.51 Å at 104° (1.52 nm²) that is 35 Å high.", "dft": "Plane-wave PAW DFT in our DFT code, with a cutoff of 570 eV (around which the plane waves fade out), the Γ point alone, Gaussian smearing of 0.02 eV and a dipole correction. Each gas is one molecule in a box, at the same cutoff. Structures were converged on r²SCAN+rVV10's own forces, to 0.03 eV/Å unless a doubt says otherwise, by our optimiser, in which a learned potential only chooses the next point. Each energy is then a single point with a search for lower electronic states, magnetic ones included. The values in HSE06-D3(BJ), rev-vdW-DF2, RPBE and ωB97M-V are such single points on r²SCAN+rVV10's structures, and not those methods' own minima or saddles. RPBE has no dispersion term, so can put a state that dispersion binds, as it does a large adsorbed molecule, far too high.", "search": "Each changed surface was searched with the potential PET-MAD-S 1.6, learned from r²SCAN without spin, with D3(BJ) added, in 432 to 480 relaxations from random starts, short hot dynamics, ligands placed anew and hops of anions. Only forms in which every ligand is whole and bonded to the reacting atom, and no other metal atom has moved by over 1.6 Å, were counted. Those counts include a deeper search, from new starts and with more moves of anions, for the surface with 2 I on its Hf atom and 2 F fewer, the surface with 3 I on its Hf atom and 3 F fewer and the surface without its Hf atom and 4 F. The vacancy was also searched without the limit on moves, which gained 0.1 eV at most. More starts were then made from these states' forms and their relatives' (with other ligands, or more or fewer, on this slab or a like one), and most were first relaxed and ranked with a second learned potential. Such a start led DFT to the given form of [the starting surface], [the surface with 2 I on its Hf atom and 2 F fewer] and [the surface with 3 I on its Hf atom and 3 F fewer]. This record's counts and times leave out that ranking, and the starts that weren't kept. Molecules' shapes and spins were searched with the learned potential OrbMol-v2. DFT relaxed the lowest one or few of each, and its own lowest is given. A lower form may exist.", "crystal": "The bulk crystal is HfF₄ in the space group C2/c, relaxed in r²SCAN+rVV10, with a 3×3×4 mesh of k-points."}, "known_errors": ["This sort missed our check against the temperatures at which chlorosilanes and TiCl₄ begin to etch fluoride powders, which tests only an order. Over 17 cases, the energy of an atom's whole removal from one flat face in r²SCAN+rVV10 put 28 of 38 like pairs (74%) in the measured order, where the mark was 75% and chance gives 50%. Those cases rest on seven slabs, and no other ligand or sort of surface was tested.", "A search with twice the effort and another seed led DFT to a form of one of the changed surfaces over 0.1 eV lower in 11 of 46 repeated cases (by up to 1.33 eV). Those repeats were made without any deeper search. On halides, slabs with 1.5 to 2.1 times the atoms changed 12 cases' energies by 0.076 eV on average (2.1% of their mean size), and by at most 0.22. VASP, on the same structures and where it found the same total moments, changed 26 cases' energies by 0.035 eV on average (1.3% of their mean size), and by at most 0.18. A finer k-mesh changed 24 cases' energies by 0.007 eV on average (0.2% of their mean size), and by at most 0.08.", "With two or more ligands on the atom, one search alone can miss a far lower form. ", "Molecules and crystals passed our check of the changes between like cases, against measured or tabulated enthalpies, which include the vibrations that these energies lack. r²SCAN+rVV10's mean errors, with their shares of the enthalpies' mean size, were 0.17 eV (5%) for 19 sublimations of halides, 0.10 eV (9%) for 13 gaseous dimers and adducts, 0.31 eV (33%) for 9 gas reactions that each exchange two to four F for Cl (half of it from InF₃ alone) and 0.33 eV (35%) for 4 reactions that form gaseous acetylacetonates. In the first two groups its values mostly lie above the enthalpies. On r²SCAN+rVV10's structures the four shares were 4, 8, 50 and 52% in HSE06-D3(BJ); 11, 10, 39 and 46% in rev-vdW-DF2; 43, 42, 41 and 53% in RPBE; 4, 5, 35 and 24% in ωB97M-V.", "Energies are electronic ones, extrapolated to no smearing, with no zero-point, thermal or entropy terms and no spin–orbit coupling. They hold for this slab and coverage, and the slab's size wasn't varied for this case.", "These are differences between minima. No barrier was calculated, nor any decomposition of the ligands, and each gas is the one written molecule, though some would condense or form larger ones."], "values": [{"quantity": "energy to take up the last ligand from its acid", "definition": "[the surface with 2 I on its Hf atom and 2 F fewer] + HI → [the surface with 3 I on its Hf atom and 3 F fewer] + HF", "eV": {"r²SCAN+rVV10": 0.55, "HSE06-D3(BJ)": 0.18, "rev-vdW-DF2": 0.39, "RPBE": 0.16, "ωB97M-V": 0.52}, "agreement": "The 4 methods with dispersion agree on the sign, and span 0.37 eV, or 67% of r²SCAN+rVV10's value. RPBE, without dispersion, has the same sign as r²SCAN+rVV10."}, {"quantity": "energy for the atom to leave with its ligands", "definition": "[the surface with 3 I on its Hf atom and 3 F fewer] → [the surface without its Hf atom and 4 F] + HfFI₃", "eV": {"r²SCAN+rVV10": 1.91, "HSE06-D3(BJ)": 1.79, "rev-vdW-DF2": 1.29, "RPBE": -0.6, "ωB97M-V": 2.06}, "agreement": "The 4 methods with dispersion agree on the sign, and span 0.77 eV, or 40% of r²SCAN+rVV10's value. RPBE, without dispersion, has the opposite sign to r²SCAN+rVV10."}, {"quantity": "energy for the atom to leave as its plain halide", "definition": "[the starting surface] → [the surface without its Hf atom and 4 F] + HfF₄", "eV": {"r²SCAN+rVV10": 2.21, "HSE06-D3(BJ)": 1.61, "rev-vdW-DF2": 1.27, "RPBE": -0.78, "ωB97M-V": 2.27}, "agreement": "The 4 methods with dispersion agree on the sign, and span 1.00 eV, or 45% of r²SCAN+rVV10's value. RPBE, without dispersion, has the opposite sign to r²SCAN+rVV10."}, {"quantity": "energy of the whole removal from this site", "definition": "[the starting surface] + 3 HI → [the surface without its Hf atom and 4 F] + HfFI₃ + 3 HF", "eV": {"r²SCAN+rVV10": 3.19, "HSE06-D3(BJ)": 2.26, "rev-vdW-DF2": 2.35, "RPBE": 0.31, "ωB97M-V": 3.28}, "agreement": "The 4 methods with dispersion agree on the sign, and span 1.02 eV, or 32% of r²SCAN+rVV10's value. RPBE, without dispersion, has the same sign as r²SCAN+rVV10."}, {"quantity": "energy of the whole removal from the bulk crystal", "definition": "[one Hf atom's share of the bulk crystal] + 3 HI → HfFI₃ + 3 HF", "eV": {"r²SCAN+rVV10": 3.7, "HSE06-D3(BJ)": 3.03, "rev-vdW-DF2": 3.06, "RPBE": 1.58, "ωB97M-V": 3.78}, "agreement": "The 4 methods with dispersion agree on the sign, and span 0.75 eV, or 20% of r²SCAN+rVV10's value. RPBE, without dispersion, has the same sign as r²SCAN+rVV10."}, {"quantity": "energy to take up the last ligand from another reagent", "definition": "[the surface with 2 I on its Hf atom and 2 F fewer] + SiI₄ → [the surface with 3 I on its Hf atom and 3 F fewer] + SiFI₃", "eV": {"r²SCAN+rVV10": -0.02, "HSE06-D3(BJ)": -0.19, "rev-vdW-DF2": -0.11, "RPBE": -0.32, "ωB97M-V": -0.06}, "agreement": "The 4 methods with dispersion agree on the sign, and span 0.17 eV."}, {"quantity": "energy of the whole removal from this site by that reagent", "definition": "[the starting surface] + 3 SiI₄ → [the surface without its Hf atom and 4 F] + HfFI₃ + 3 SiFI₃", "eV": {"r²SCAN+rVV10": 1.47, "HSE06-D3(BJ)": 1.13, "rev-vdW-DF2": 0.85, "RPBE": -1.14, "ωB97M-V": 1.56}, "agreement": "The 4 methods with dispersion agree on the sign, and span 0.71 eV, or 48% of r²SCAN+rVV10's value. RPBE, without dispersion, has the opposite sign to r²SCAN+rVV10."}], "notes": ["HSE06-D3(BJ), rev-vdW-DF2 and above all RPBE put the prepared surface below the rebuilt one, which shifts their values wherever only one side is rebuilt.", "With 2 I, 1 of the surface's own F has gone to a new site, and that state's energy includes this, on which the methods can differ much.", "With 3 I, 1 of the surface's own F has gone to a new site, and that state's energy includes this, on which the methods can differ much."], "states": {"about": "All of these are r²SCAN+rVV10's, unless a key names another method. An atom's number is its place in the cell, and a bonded neighbour is any atom within about 1.3 times the sum of the covalent radii. A slab's gap and edges are those of the whole thin slab at its k-points, surface states and underside included, so they aren't the material's own. Where a molecule has no bound empty level, its LUMO is a state of its box. The dipole is the whole cell's, and is positive where its positive end is on top. Numbers differ from state to state. Positions are those of the reacting atom, its ligands and their bonded neighbours, or of the atoms around a vacancy, with the vacuum along +z.", "each": [{"state": "the starting surface", "formula": "Hf₃₃F₁₃₂", "other_starts_relaxed_by_dft_lie_higher_by_eV": [0.09], "bonded_neighbours_Å": {"Hf161": "F165 1.88, F150 1.98, F163 2.03, F162 2.05, F144 2.06, F164 2.07"}, "bonds_that_tie_it_to_the_surface_Å": {"Hf161": [1.98, 2.03, 2.05, 2.06, 2.07]}, "bader_charges_e": {"Hf161": 2.91}, "gap_eV": {"r²SCAN+rVV10": 5.83, "HSE06-D3(BJ)": 7.43}, "band_edges_from_the_vacuum_eV": {"r²SCAN+rVV10": {"highest_filled": -10.15, "lowest_empty": -4.32}, "HSE06-D3(BJ)": {"highest_filled": -11.32, "lowest_empty": -3.89}}, "dipole_e_Å": 0.37, "positions_Å": "F144 2.66 -0.51 17.29; F150 2.11 -2.61 18.68; Hf161 2.89 -0.89 19.29; F162 3.44 1.08 19.09; F163 0.98 -0.21 19.30; F164 4.79 -1.47 18.71; F165 3.14 -1.11 21.14"}, {"state": "the surface with 2 I on its Hf atom and 2 F fewer", "formula": "Hf₃₃I₂F₁₃₀", "other_starts_relaxed_by_dft_lie_higher_by_eV": [0.16, 0.23, 0.26, 0.43], "bonded_neighbours_Å": {"Hf160": "F163 1.96, F162 2.03, F149 2.04, F144 2.08, I164 2.68, I165 2.95"}, "bonds_that_tie_it_to_the_surface_Å": {"Hf160": [1.96, 2.03, 2.04, 2.08]}, "ligands'_bonds_to_metal_atoms_Å": ["I: I164–Hf160 2.68", "I: I165–Hf32 3.02, I165–Hf160 2.95"], "rise_from_its_starting_place_Å": 0.24, "bader_charges_e": {"Hf160": 2.63, "I164": -0.5, "I165": -0.5, "sum over the ligands": -1.0}, "gap_eV": {"r²SCAN+rVV10": 3.44, "HSE06-D3(BJ)": 4.3}, "dipole_e_Å": 0.47}, {"state": "the surface with 3 I on its Hf atom and 3 F fewer", "formula": "Hf₃₃I₃F₁₂₉", "other_starts_relaxed_by_dft_lie_higher_by_eV": [0.08, 0.09, 0.3, 0.31], "bonded_neighbours_Å": {"Hf160": "F149 2.04, F144 2.09, F161 2.14, I165 2.68, I163 2.71, I164 2.96"}, "bonds_that_tie_it_to_the_surface_Å": {"Hf160": [2.04, 2.09, 2.14]}, "ligands'_bonds_to_metal_atoms_Å": ["I: I163–Hf160 2.71", "I: I164–Hf32 2.93, I164–Hf160 2.96", "I: I165–Hf160 2.68"], "rise_from_its_starting_place_Å": 0.67, "bader_charges_e": {"Hf160": 2.45, "I163": -0.51, "I164": -0.5, "I165": -0.47, "sum over the ligands": -1.48}, "gap_eV": {"r²SCAN+rVV10": 2.4, "HSE06-D3(BJ)": 3.23}, "band_edges_from_the_vacuum_eV": {"r²SCAN+rVV10": {"highest_filled": -6.95, "lowest_empty": -4.55}, "HSE06-D3(BJ)": {"highest_filled": -7.36, "lowest_empty": -4.13}}, "dipole_e_Å": 0.22, "positions_Å": "Hf32 2.19 -4.04 16.92; F144 3.34 1.28 19.25; F149 4.09 -1.08 18.30; Hf160 2.99 -0.65 19.97; F161 1.41 -0.43 18.54; I163 1.12 -0.06 21.83; I164 2.25 -3.52 19.80; I165 5.11 -0.77 21.59"}, {"state": "HI", "formula": "HI", "bonded_neighbours_Å": {"H1": "I2 1.61"}, "bader_charges_e": {"H1": -0.06, "I2": 0.06}}, {"state": "HF", "formula": "HF", "bonded_neighbours_Å": {"H1": "F2 0.92"}, "bader_charges_e": {"H1": 0.72, "F2": -0.72}}, {"state": "the surface without its Hf atom and 4 F", "formula": "Hf₃₂F₁₂₈", "other_starts_relaxed_by_dft_lie_higher_by_eV": [0.29], "bonded_neighbours_Å": {"F144": "Hf24 1.88", "F149": "Hf32 1.87", "F160": "Hf29 1.87", "Hf24": "F144 1.88, F145 1.91, F123 2.11, F118 2.12, F132 2.16, F117 2.19, F133 2.23", "Hf25": "F143 1.87, F133 2.01, F119 2.02, F110 2.02, F124 2.04, F116 2.11", "Hf32": "F149 1.87, F111 2.06, F138 2.06, F135 2.07, F115 2.09, F140 2.13, F137 2.18", "Hf27": "8 F at 2.06 to 2.13"}, "gap_eV": {"r²SCAN+rVV10": 6.04, "HSE06-D3(BJ)": 7.61}, "dipole_e_Å": 0.0, "positions_Å": "Hf24 2.93 2.69 17.87; Hf25 -0.49 0.46 17.83; Hf27 2.47 -0.37 15.09; Hf32 2.19 -4.04 16.97; F144 3.65 1.93 19.43; F149 2.15 -3.84 18.83; F160 5.85 -2.02 18.85"}, {"state": "HfFI₃", "formula": "HfI₃F", "bonded_neighbours_Å": {"Hf1": "F2 1.86, I4 2.67, I3 2.67, I5 2.67"}, "bader_charges_e": {"Hf1": 2.22, "F2": -0.67, "I3": -0.52, "I4": -0.52, "I5": -0.52}, "homo_lumo_gap_eV": {"r²SCAN+rVV10": 4.15, "HSE06-D3(BJ)": 4.79}, "positions_Å": "Hf1 8.84 8.14 8.92; F2 9.76 9.72 9.28; I3 9.36 7.44 6.39; I4 9.71 6.26 10.61; I5 6.23 8.58 9.26"}, {"state": "HfF₄", "formula": "HfF₄", "bonded_neighbours_Å": {"Hf1": "F5 1.89, F2 1.89, F4 1.89, F3 1.89"}, "bader_charges_e": {"Hf1": 2.78, "F5": -0.69}}, {"state": "SiI₄", "formula": "SiI₄", "bonded_neighbours_Å": {"Si1": "I5 2.44, I3 2.44, I2 2.44, I4 2.44"}, "bader_charges_e": {"Si1": 2.04, "I5": -0.51}}, {"state": "SiFI₃", "formula": "SiI₃F", "bonded_neighbours_Å": {"Si1": "F2 1.58, I5 2.42, I3 2.42, I4 2.42"}, "bader_charges_e": {"Si1": 2.5, "F2": -0.87, "I5": -0.54}}]}, "run_times": ["r²SCAN+rVV10 relaxation in our DFT code, with the learned potential PET-MAD choosing the steps, 16 runs (160 to 165 atoms): 95 to 448 s each on 16 vCPUs (AMD EPYC, AMD EPYC 9755, Intel Xeon).", "r²SCAN+rVV10 single point in our DFT code, with a search for lower electronic states, 16 runs (160 to 165 atoms): 184 to 601 s each on 16 vCPUs (AMD EPYC, AMD EPYC 9755, Intel Xeon, Intel Xeon 6975P-C).", "search for low forms with the learned potential PET-MAD and D3(BJ), 9 runs (160 to 165 atoms): 2,063 to 6,063 s each on 16 vCPUs (AMD EPYC, Intel Xeon).", "search for low forms with the learned potential PET-MAD and D3(BJ) (165 atoms): 3,298 s on 32 vCPUs (AMD EPYC).", "rev-vdW-DF2 single point in our DFT code, with a search for lower electronic states, 5 runs (160 to 165 atoms): 113 to 233 s each on 16 vCPUs (AMD EPYC, AMD EPYC 9755, Intel Xeon).", "RPBE single point in our DFT code, with a search for lower electronic states, 5 runs (160 to 165 atoms): 76 to 244 s each on 16 vCPUs (AMD EPYC, AMD EPYC 9755).", "HSE06-D3(BJ) single point in our DFT code, with a search for lower electronic states, 3 runs (165 atoms): 26 to 31 s each on one H100.", "ωB97M-V single point in our DFT code, with a search for lower electronic states, 3 runs (165 atoms): 83 to 97 s each on one H100.", "search for a molecule's low forms with the learned potential OrbMol-v2, 6 runs (2 to 5 atoms): 9 to 16 s each on 8 vCPUs (AMD EPYC, Intel Xeon).", "r²SCAN+rVV10 relaxation of a molecule in our DFT code, with the learned potential OrbMol-v2 choosing the steps, 6 runs (2 to 5 atoms): 12 to 31 s each on 16 vCPUs (AMD EPYC).", "r²SCAN+rVV10 single point of a molecule in our DFT code, with a search for lower electronic states, 6 runs (2 to 5 atoms): 32 to 91 s each on 8 vCPUs (AMD EPYC).", "rev-vdW-DF2 single point of a molecule in our DFT code, with a search for lower electronic states, 6 runs (2 to 5 atoms): 18 to 58 s each on 8 vCPUs (AMD EPYC).", "RPBE single point of a molecule in our DFT code, with a search for lower electronic states, 6 runs (2 to 5 atoms): 9 to 35 s each on 8 vCPUs (AMD EPYC).", "HSE06-D3(BJ) single point of a molecule in our DFT code, with a search for lower electronic states, 2 runs (2 atoms): 19 to 23 s each on 8 vCPUs (AMD EPYC).", "ωB97M-V single point of a molecule in our DFT code, with a search for lower electronic states, 2 runs (2 atoms): 66 to 90 s each on 8 vCPUs (AMD EPYC).", "HSE06-D3(BJ) single point in our DFT code, with a search for lower electronic states, 2 runs (160 atoms): 26 to 27 s each on one H200.", "ωB97M-V single point in our DFT code, with a search for lower electronic states, 2 runs (160 atoms): 71 to 72 s each on one H200.", "HSE06-D3(BJ) single point of a molecule in our DFT code, with a search for lower electronic states, 4 runs (5 atoms): 11 to 17 s each on one H200.", "ωB97M-V single point of a molecule in our DFT code, with a search for lower electronic states, 3 runs (5 atoms): 17 to 20 s each on one H200.", "ωB97M-V single point of a molecule in our DFT code, with a search for lower electronic states (5 atoms): 17 s on one H100.", "r²SCAN+rVV10 single point of the bulk crystal in our DFT code, with a search for lower electronic states (30 atoms): 32 s on 16 vCPUs (AMD EPYC).", "rev-vdW-DF2 single point of the bulk crystal in our DFT code, with a search for lower electronic states (30 atoms): 13 s on 16 vCPUs (AMD EPYC).", "RPBE single point of the bulk crystal in our DFT code, with a search for lower electronic states (30 atoms): 12 s on 16 vCPUs (AMD EPYC).", "HSE06-D3(BJ) single point of the bulk crystal in our DFT code, with a search for lower electronic states (30 atoms): 26 s on one H200.", "ωB97M-V single point of the bulk crystal in our DFT code, with a search for lower electronic states (30 atoms): 43 s on one H200."]}